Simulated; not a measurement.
{"formula": "Na3MoO4Cl", "space_group": "P4/nmm", "property": "relaxed structure and ground state", "method": {"name": "r²SCAN+rVV10", "program": "dft", "in_general": "The crystal is relaxed with density functional theory in a plane-wave PAW code, using r²SCAN+rVV10, with spin. That is r²SCAN, a meta-GGA functional, with the nonlocal rVV10 term for dispersion forces. DFT starts from a learned potential's guess (PET-MAD or PET-OMat) where that lies near the starting structure, and from the starting structure too where the guess goes far. A few collinear magnetic orders are tried wherever a moment survives, and the relaxation keeps the starting symmetry unless such an order lowers it. All this is at 0 K, for perfectly ordered crystals, without zero-point energy, spin–orbit coupling or a Hubbard U."}, "structure": {"origin_choice": 2, "cell": {"a": 7.408, "c": 5.27}, "sites": [["Na", "2c", 0.25, 0.25, 0.354], ["Na", "4d", 0, 0, 0], ["Mo", "2b", 0.75, 0.25, 0.5], ["O", "8i", 0.25, 0.5594, 0.2972], ["Cl", "2c", 0.25, 0.25, 0.8386]], "relaxed_in": "r²SCAN+rVV10", "starting_structure": "a measured one from the Crystallography Open Database", "before_relaxation": {"space_group": "P4/nmm", "origin_choice": 2, "cell": {"a": 7.494, "c": 5.341}, "sites": [["Na", "2c", 0.25, 0.25, 0.3642], ["Na", "4d", 0, 0, 0], ["Mo", "2b", 0.75, 0.25, 0.5], ["O", "8i", 0.25, 0.5616, 0.3025], ["Cl", "2c", 0.25, 0.25, 0.8478]]}}, "values": {"volume_Å3_per_atom": 16.06, "density_g_per_cm3": 3.04, "formation_energy_eV_per_atom": -2.226, "cohesive_energy_eV_per_atom": 4.68, "band_gap_eV": 4.78, "least_direct_gap_eV": 4.81, "magnetic_order": "none"}, "measured": ["Measured at an unlisted temperature: a = 7.494 Å and c = 5.341 Å (Han et al., Journal of Solid State Chemistry, 2016; COD 1561543). The relaxed volume is 3.6% smaller. In the measured cell, the relaxed fractional coordinates put every atom within 0.06 Å of its measured place."], "notes_on_the_results": {"notes": ["Relaxed Na₃MoO₄Cl: space group P4/nmm, 18 atoms in the primitive cell, 16.06 Å³ per atom, 3.04 g/cm³", "Neighbours: Na1 has 4 O at 2.31 Å and 2 Cl at 2.55 and 2.72 Å [NaO₄Cl₂ octahedron, angles 83 to 97°]. Na2 has 4 O at 2.47 Å and 2 Cl at 2.75 Å [NaO₄Cl₂ octahedron, angles 79 to 101°]. Mo has 4 O at 1.77 Å [MoO₄ tetrahedron]. O has 1 Mo at 1.77 Å and 3 Na (1 at 2.31 and 2 at 2.47 Å). Cl has 6 Na (1 at 2.55, 1 at 2.72 and 4 at 2.75 Å). The shortest Na–Na distance is 3.22 Å and Na–Mo 3.72 Å.", "Formation energy: −2.226 eV per atom, from bcc Na (space group Im-3m), bcc Mo (space group Im-3m), O₂ molecules and Cl₂ molecules.", "Magnetism: no moments survive from a start with parallel spins.", "Band gap (r²SCAN+rVV10): 4.78 eV, indirect, from Z to Γ. The least direct gap is 4.81 eV, at Γ."]}, "run_times": {"this_calculation": ["r²SCAN+rVV10 single point, 2 runs (18 atoms): 11 s (175 k-points) and 12 s (45 k-points, spin-polarised) on 4 vCPUs (AMD EPYC).", "r²SCAN+rVV10 relaxation (18 atoms, 45 k-points, 5 steps): 11 s on 16 vCPUs (Intel Xeon).", "r²SCAN+rVV10 single point with band energies (18 atoms, 45 k-points, bands at 44 k-points): 9 s on 16 vCPUs (Intel Xeon).", "r²SCAN+rVV10 single point with band energies (18 atoms, 45 k-points, bands at 16 k-points): 7 s on 4 vCPUs (AMD EPYC).", "Together these used 7.3 vCPU-minutes."]}}